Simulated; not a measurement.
{"formula": "GdS2", "space_group": "P2_1/c", "property": "dielectric response", "method": {"name": "r²SCAN finite displacements for the vibrations and the Born charges, by forces and Berry phases, and PBEsol perturbation theory for the electronic permittivity, at 0 K, in its magnetic order", "program": "dft", "known_error": "In our tests on magnetic insulators, nearly all with a U, PBEsol's electronic permittivity on its own structures was typically 17% above the measured one (17 crystals, whose mean errors ran from 5 to 40%), and in CrN, where it stood in as it does here, both permittivities were about 35% above those of one measured film."}, "notes": ["The indices and the reflectance, at normal incidence, hold well below the gap and above the vibrations, and the polarisability is by Clausius and Mossotti's relation. A single permittivity is a mean over directions, and the single index and the reflectance follow from the mean electronic permittivity. The principal indices are listed lowest first, and the birefringence is their spread.", "Tensors have x along a and y in the plane of a and b, and a Born tensor is that of the atom at its site's listed position, with a row for each direction of the field. An element's sites are numbered in the structure's order.", "The listed frequencies are harmonic, at Γ and transverse, with each degenerate set given once. Stability away from Γ wasn't calculated.", "The remaining notes are on the crystal's structure and ground state.", "r²SCAN can choose the wrong magnetic order, or give one to a crystal that really has none."], "caution": "Some of these results are doubtful; see the notes after them.", "values": {"static_permittivity": 22.9, "electronic_permittivity": 10.9, "ionic_permittivity": 12.1, "refractive_index": 3.3, "principal_refractive_indices": [3.021, 3.26, 3.583], "birefringence": 0.562, "reflectance_below_the_gap": 0.286, "electronic_polarisability_Å3_per_formula_unit": 11.4, "static_permittivity_tensor": [[18.9, 0, -0.6], [0, 23.3, 0], [-0.6, 0, 26.5]], "electronic_permittivity_tensor": [[9.13, 0, 0.09], [0, 10.6, 0], [0.09, 0, 12.8]], "born_charges_e": [{"site": "Gd", "mean": 4.07, "tensor": [[4.26, 0.34, 0.14], [0.16, 3.97, 0.32], [0.13, 0.01, 3.97]]}, {"site": "S1", "mean": -2.63, "tensor": [[-2.23, -0.04, -0.02], [0.09, -2.79, -0.14], [-0.05, -0.23, -2.88]]}, {"site": "S2", "mean": -1.44, "tensor": [[-2.03, -0.31, -0.11], [-0.27, -1.18, -1.04], [-0.08, -1.3, -1.09]]}], "infrared_active_frequencies_cm-1": [76, 81, 118, 128, 142, 145, 159, 159, 185, 201, 220, 241, 247, 277, 298], "permittivity_that_each_adds": [0.15, 0.44, 1.91, 1.17, 1.33, 0.22, 1.54, 1.51, 0.03, 2.19, 0.5, 0.31, 0.69, 0.02, 0.04], "other_optical_frequencies_cm-1": [66, 67, 81, 95, 143, 147, 181, 207, 233, 258, 261, 265, 275, 293, 309, 314, 388, 402], "highest_polar_longitudinal_frequency_cm-1": 302}, "structure": {"cell": {"a": 7.956, "b": 3.952, "c": 7.915, "beta": 90.15}, "sites": [["Gd", "4e", 0.2243, 0.2112, 0.3706], ["S", "4e", 0.1321, 0.7377, 0.1257], ["S", "4e", 0.4967, 0.6584, 0.3906]], "relaxed_in": "r²SCAN", "starting_structure": "a calculated one from the Materials Project"}, "ground_state": {"method": "r²SCAN", "program": "dft", "energy_above_hull_meV_per_atom": 5, "magnetic_order": "antiferromagnetic"}, "notes_on_the_results": {"notes": ["Perturbation theory here doesn't take r²SCAN with spin, so the electronic permittivity is PBEsol's, on the same structure. HSE06 gave no electronic permittivity. The response to a field didn't converge with the k-points of our usual mesh, and no finer one was run. So PBEsol stood in for HSE06. In our tests PBEsol+U's value was 8 to 34% above HSE06's in seven magnets, and 81% in one with a narrow gap, so it doesn't compare well with another crystal's in HSE06.", "Of the 12.1 that the ions add to the mean permittivity, 2.19 comes from the vibration at 201 cm⁻¹ (kinetic energy 75% S and 25% Gd), 1.91 from that at 118 cm⁻¹ (84% S and 16% Gd) and 1.54 from that at 159 cm⁻¹ (90% S). The lowest vibration that adds 0.1 or more is at 76 cm⁻¹ (93% Gd), and adds 0.15. The polar vibrations' mean frequency, weighted by what each adds and taken over inverse squares, is 144 cm⁻¹.", "The lowest optical vibration's kinetic energy is 96% Gd, and the highest one's 100% S.", "With so narrow a gap the electronic permittivity can be far off.", "The structure's symmetry forbids piezoelectricity.", "For comparison, the crystal was relaxed again and calculated wholly in PBEsol. Its volume there is 4.9% smaller. Its gap on the k-mesh is then 0.43 eV. That gives a mean electronic permittivity of 11.92 and a static one of 23.8, with the lowest vibration at 69 cm⁻¹. That relaxation, and any run in PBEsol with phonons or Berry phases, count in this record's times, but not in its values.", "A separate calculation in HSE06, on the structure that is given, and free to go on to a finer k-mesh, gave a mean electronic permittivity of 7.88.", "The remaining notes are on the crystal's structure and ground state.", "At its size, the gap in r²SCAN is typically 20 to 40% too narrow, by our tests, and can be under half the real one."]}, "run_times": {"this_property": ["r²SCAN finite-difference Γ-point phonons with their ground state (12 atoms, 90 k-points, spin-polarised): 7.5 min on 16 vCPUs (AMD EPYC).", "r²SCAN single point with Berry-phase polarisation, 19 runs (12 atoms, 250 k-points, spin-polarised): 27 to 54 s each on 16 vCPUs (AMD EPYC), summing to 13 min.", "HSE06 single point (12 atoms, 36 k-points, spin-polarised): 55 s on 16 vCPUs (AMD EPYC).", "HSE06 DFPT permittivity and Born charges with their ground state (12 atoms, 36 k-points, spin-polarised): 23 min on 32 vCPUs (AMD EPYC).", "PBEsol single point, 3 runs (12 atoms, spin-polarised): from 19 s (40 k-points) to 61 s (160 k-points) on 4 vCPUs, summing to 1.7 min.", "PBEsol single point (12 atoms, 168 k-points, spin-polarised): 13 s on 16 vCPUs (AMD EPYC).", "PBEsol single point with band energies, 4 runs (12 atoms, 168 k-points, spin-polarised): from 13 s (bands at 20 k-points) to 32 s (bands at 167 k-points) on 16 vCPUs (AMD EPYC), summing to 76 s.", "PBEsol DFPT permittivity and Born charges with their ground state (12 atoms, 90 k-points, 360-point k-mesh for the field's response in a reduced basis, 768-point k-mesh for the sum of the electric susceptibility, spin-polarised): 4.1 min on 16 vCPUs (AMD EPYC).", "PBEsol relaxation (12 atoms, 72 k-points, spin-polarised, 7 steps): 55 s on 4 vCPUs (Intel Xeon 6975P-C).", "PBEsol single point with band energies, 4 runs (12 atoms, 160 k-points, spin-polarised): from 32 s (bands at 12 k-points) to 2.3 min (bands at 167 k-points) on 4 vCPUs (Intel Xeon), summing to 4.9 min.", "PBEsol DFPT Γ-point phonons, permittivity and Born charges with their ground state (12 atoms, 90 k-points, 360-point k-mesh for the field's response in a reduced basis, 1,440-point k-mesh for the sum of the electric susceptibility, spin-polarised): 10 min on 16 vCPUs (AMD EPYC).", "Together these used 23 vCPU-hours."]}}